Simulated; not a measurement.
{"formula": "CuNb(PO4)2", "space_group": "P2_1/m", "property": "electric field gradients and quadrupole couplings", "method": {"name": "r²SCAN", "program": "dft", "known_error": "In our tests on 74 crystals, 83 quadrupole couplings of various elements lay typically 10% from the measured ones, and within 25% four times in five, though small ones can be far off."}, "notes": ["The gradients are for atoms at rest. Vzz is the tensor's principal value of largest size. A coupling is the size of eQVzz/h, for the isotope's tabulated quadrupole moment Q (Stone, IAEA, INDC(NDS)-0833, 2021). A site's number counts its element's sites in the structure's order.", "The remaining notes are on the crystal's structure and ground state.", "r²SCAN binds monovalent Cu in oxides too weakly against divalent Cu and the metal, by about 0.1 eV for each Cu atom in our test against measurement. So it makes Cu₂O unstable against CuO and Cu, though the real one is stable.", "r²SCAN puts Cu's and Ag's filled d levels too high, so such a compound's gap is typically 0.8 to 1.5 eV too narrow, and can close."], "values": {"sites": {"Cu": {"Vzz_1e21_V_per_m2": -5.5, "asymmetry": 0.14, "Vzz_axis": "towards a neighbouring O", "isotope": "63Cu", "quadrupole_coupling_size_MHz": 29.2, "highest_NQR_line_MHz": 14.7}, "Nb": {"Vzz_1e21_V_per_m2": 12.6, "asymmetry": 0.33, "isotope": "93Nb", "quadrupole_coupling_size_MHz": 97.6, "highest_NQR_line_MHz": 16.1}, "P1": {"Vzz_1e21_V_per_m2": -2.6, "asymmetry": 0.36}, "P2": {"Vzz_1e21_V_per_m2": -4.42, "asymmetry": 0.07}, "O1": {"Vzz_1e21_V_per_m2": 9.42, "asymmetry": 0.1, "isotope": "17O", "quadrupole_coupling_size_MHz": 5.83, "highest_NQR_line_MHz": 1.75}, "O2": {"Vzz_1e21_V_per_m2": 8.5, "asymmetry": 0.51, "isotope": "17O", "quadrupole_coupling_size_MHz": 5.26, "highest_NQR_line_MHz": 1.51}, "O3": {"Vzz_1e21_V_per_m2": 8.86, "asymmetry": 0.37, "isotope": "17O", "quadrupole_coupling_size_MHz": 5.48, "highest_NQR_line_MHz": 1.6}, "O4": {"Vzz_1e21_V_per_m2": 9.17, "asymmetry": 0.04, "isotope": "17O", "quadrupole_coupling_size_MHz": 5.68, "highest_NQR_line_MHz": 1.7}, "O5": {"Vzz_1e21_V_per_m2": 9.22, "asymmetry": 0.29, "isotope": "17O", "quadrupole_coupling_size_MHz": 5.71, "highest_NQR_line_MHz": 1.68}, "O6": {"Vzz_1e21_V_per_m2": 6.11, "asymmetry": 0.71, "isotope": "17O", "quadrupole_coupling_size_MHz": 3.78, "highest_NQR_line_MHz": 1.05}}}, "structure": {"cell": {"a": 5.084, "b": 6.066, "c": 9.728, "beta": 91.79}, "sites": [["Cu", "2e", 0.0981, 0.25, 0.215], ["Nb", "2e", 0.4228, 0.25, 0.7249], ["P", "2e", 0.5772, 0.25, 0.4063], ["P", "2e", 0.8458, 0.25, 0.9072], ["O", "2e", 0.1212, 0.25, 0.8439], ["O", "2e", 0.2838, 0.25, 0.3878], ["O", "2e", 0.649, 0.25, 0.563], ["O", "2e", 0.8623, 0.25, 0.0594], ["O", "4f", 0.2909, 0.5432, 0.6572], ["O", "4f", 0.3223, 0.5582, 0.1593]], "relaxed_in": "r²SCAN", "starting_structure": "a calculated one from the Alexandria database"}, "ground_state": {"method": "r²SCAN", "program": "dft", "energy_above_hull_meV_per_atom": 81, "magnetic_order": "none"}, "notes_on_the_results": {"notes": ["By Löwdin's projections, Cu's d orbitals hold 9.68 electrons, and dxy + dx²−y² − (dxz + dyz)/2 − dz² is +0.21, with z along the axis of Vzz. These counts move charge from anions to cations, so they compare only between sites with like neighbours, and to about 0.03 electron. A positive imbalance makes Vzz more positive, but uneven p orbitals, which aren't counted, often outweigh it."]}, "run_times": {"this_property": ["r²SCAN single point with electric field gradients (24 atoms, 120 k-points): 12 s on 16 vCPUs (AMD EPYC).", "r²SCAN single point (24 atoms, 120 k-points): 17 s on 16 vCPUs (AMD EPYC).", "Together these used 7.7 vCPU-minutes."]}}